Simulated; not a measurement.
{"material": "amorphous SiO₂/largely crystalline HfO₂ with an oxide layer of 50% In and 50% Th", "family": "dipole layers between amorphous silica and largely crystalline hafnia", "design": {"dopant": "Th", "codopant": "In", "share": 50}, "added_cations_1e14_per_cm2": {"In": 3.63, "Th": 3.63}, "method": "Learned potentials made this structure. NEP89 quenched the two films, and PET-MAD relaxed them, and then, with every mass set to 25 u, melted the middle of the stack at 5000 K, held it at 3200 K for 4.5 ps, cooled it to 1400 K in 9 ps and then to 100 K, and relaxed it. r²SCAN at 500 eV (PAW, Γ point, dipole correction) then relaxed it for up to 12 steps, towards 0.12 eV/Å. Atoms tagged 0 stayed where the potentials put them, and those tagged 2 moved as one body. The undoped stacks' and crystalline oxides' values were calculated beforehand in the DFT code, with the same PAW files. A threshold shift is the vacuum step of a blank, which is the same stack with a layer of HfO₂, less this stack's.", "check_against_measurements": "This method missed its check: for six elements, differences between mean shifts were 0.32 V off, where 0.25 was allowed and predicting no change gives 0.44. That supports a large change's direction, and not its size. The other quantities are unchecked. No measured shift was compared for In. No measured shift was compared for Th.", "limits": "There is no silicon channel, gate metal or fixed charge, and the layer was put at the interface by hand. The potentials have no explicit long-range electrostatics. PET-MAD's energies favour large dipoles more than r²SCAN's do, so it probably exaggerates differences between layers. The slab's free faces can set its gap. The melt's height is fixed by an assumed volume for each oxide, which the added thickness mostly repeats.", "note": "This is one small glass. Its step scatters from glass to glass by 0.6 to 1.2 V, depending on the layer, so only the mean of many is a prediction. A state's shares are as the DFT code divides it among the atoms, and another division would give other shares.", "zero_of_the_shifts": "The blank only adds HfO₂ to HfO₂, which should shift nothing, yet its vacuum step lies 0.26 ± 0.05 V from that of the stack with no layer, for an unknown cause. So the zero of these shifts is unsure by about that much, and those from the blank were mostly more negative than the measured ones. This layer's mean shift is negative from the blank and positive from the stack with no layer, so the calculation doesn't show which way it moves a threshold.", "threshold_shift_of_all_cells_V": {"mean": -0.2, "standard_error": 0.065, "cells": 126, "mean_from_the_stack_with_no_layer": 0.063}, "r2SCAN": {"vacuum_step_hafnia_less_silica_eV": -1.337, "slab_gap_eV": 3.083, "highest_filled_state_shares": {"Si": 0.02, "O": 0.95, "Hf": 0.0, "In": 0.0, "Th": 0.02}, "lowest_empty_state_shares": {"Si": 0.02, "O": 0.54, "Hf": 0.05, "In": 0.38, "Th": 0.02}, "threshold_shift_V": -0.684, "largest_force_left_eV_per_angstrom": 0.079, "dopants": {"In": {"effective_coordination_number": 4.55, "oxygen_bond_angstrom": 2.102, "share_of_its_oxygens_on_Si": 0.31, "share_of_its_oxygens_on_Hf": 0.5}, "Th": {"effective_coordination_number": 6.39, "oxygen_bond_angstrom": 2.384, "share_of_its_oxygens_on_Si": 0.48, "share_of_its_oxygens_on_Hf": 0.48}}, "Si_O_Si_bridges": 42, "oxygens_on_one_Si": 12, "O_O_bonds": 0}, "structure_from_the_learned_potentials": {"cell_angstrom": [10.5, 10.5, 29.0], "elements": "Si O Si O Si O Si Si O O O Si O Si O O O Si O O O O Si O Si O O O O Si O O O O O O Si Si Si Si Si O O O O O Si O O O O O O O O O Si O O O Si Si O O O Si O Si O O Si Si O O Hf Hf O O Hf O Hf O O O O Hf Hf O Hf O Hf O O Hf O O O O O Hf O Hf O O O O Hf O O O O Hf O O Hf O O Hf Hf O O Hf O Hf Hf O Hf O O O Hf O O O Hf O O O O O O Hf Hf O In O O Th O O In O Th O Th Th O O O In O In O O O O", "tags": "0101000011111101111111011001100100101110100001111000001000010100110100101212211221211221122211122111212111112212111122111222121212212212221212221111111111111111111111", "positions_angstrom": [[3.743, 9.258, 7.208], [5.159, 3.685, 10.929], [0.996, 9.025, 6.366], [3.416, 1.905, 10.735], [5.669, 6.847, 7.374], [3.729, 0.395, 7.421], [1.188, 6.043, 6.047], [9.689, 3.949, 5.815], [0.363, 0.16, 12.493], [1.728, 8.338, 12.754], [7.76, 7.128, 13.707], [8.735, 1.326, 9.271], [4.284, 6.214, 10.942], [2.724, 5.816, 10.575], [6.398, 7.084, 8.799], [8.71, 9.262, 12.619], [5.032, 1.742, 13.057], [9.419, 10.13, 16.393], [0.034, 4.614, 9.954], [8.963, 0.201, 10.445], [5.89, 5.201, 12.903], [8.852, 2.702, 10.072], [3.985, 4.706, 6.168], [9.138, 10.322, 18.029], [3.565, 1.648, 12.351], [5.349, 4.508, 5.242], [6.988, 3.467, 7.076], [8.584, 4.301, 12.04], [2.277, 1.326, 15.356], [10.188, 5.199, 8.481], [9.614, 4.097, 7.443], [8.686, 1.392, 12.936], [8.946, 6.193, 8.766], [3.477, 3.138, 6.407], [1.926, 5.75, 11.999], [4.702, 2.614, 8.488], [5.536, 5.224, 11.322], [8.589, 7.672, 12.423], [4.027, 3.148, 9.895], [4.295, 1.884, 7.104], [9.714, 3.683, 11.069], [2.595, 9.152, 6.058], [4.532, 5.652, 7.418], [8.241, 4.316, 5.11], [0.747, 9.041, 7.977], [2.924, 4.382, 9.78], [1.138, 6.838, 12.896], [8.07, 7.519, 10.899], [1.834, 6.979, 9.824], [8.18, 1.117, 6.072], [0.695, 7.567, 5.7], [9.844, 1.242, 8.081], [0.072, 10.287, 5.878], [0.232, 5.026, 5.229], [1.475, 9.513, 10.43], [2.716, 5.594, 5.643], [6.854, 4.629, 5.925], [5.634, 1.477, 6.291], [7.288, 1.22, 8.483], [6.858, 5.348, 10.411], [9.772, 1.103, 6.43], [9.235, 0.164, 12.052], [5.046, 8.304, 6.871], [3.22, 8.6, 8.601], [0.3, 2.974, 12.029], [7.64, 6.539, 9.679], [6.85, 6.189, 6.434], [1.741, 8.496, 9.199], [0.929, 5.877, 7.658], [10.278, 2.436, 5.631], [1.677, 9.768, 12.011], [7.044, 1.832, 6.986], [9.983, 8.596, 16.33], [3.054, 2.979, 21.877], [5.407, 1.2, 18.646], [1.806, 6.471, 23.464], [5.909, 4.725, 23.887], [5.776, 8.184, 16.321], [2.664, 9.939, 19.848], [0.659, 4.722, 23.89], [1.806, 2.973, 23.464], [1.649, 1.215, 20.017], [8.304, 2.972, 21.878], [6.912, 1.2, 20.077], [0.462, 4.832, 16.374], [9.718, 8.221, 22.359], [7.056, 2.974, 23.464], [1.726, 8.108, 19.759], [2.854, 2.982, 19.766], [0.662, 8.222, 23.884], [4.468, 8.225, 22.359], [5.583, 9.975, 22.074], [4.212, 4.685, 20.222], [2.577, 6.15, 15.911], [7.194, 5.66, 16.03], [0.661, 1.224, 23.886], [8.303, 6.476, 21.877], [9.449, 1.173, 20.166], [6.986, 7.969, 19.465], [5.332, 8.271, 18.381], [3.102, 4.727, 23.836], [8.387, 6.495, 19.754], [0.332, 6.47, 22.074], [3.935, 6.822, 14.716], [7.13, 4.926, 19.248], [1.803, 6.234, 17.984], [8.061, 9.973, 19.729], [9.414, 8.33, 20.176], [0.334, 2.974, 22.073], [3.052, 9.973, 21.876], [1.325, 10.072, 18.135], [9.719, 4.721, 22.36], [1.71, 4.728, 19.968], [9.498, 4.736, 20.215], [0.203, 1.336, 18.506], [6.763, 2.622, 18.059], [8.353, 1.227, 23.835], [1.805, 9.972, 23.461], [0.716, 8.025, 17.971], [9.452, 3.029, 18.283], [4.239, 8.191, 20.198], [9.719, 1.224, 22.36], [5.91, 1.223, 23.889], [7.054, 6.474, 23.462], [8.021, 3.026, 19.68], [3.103, 8.224, 23.834], [3.048, 6.333, 19.741], [3.102, 1.225, 23.829], [6.556, 10.046, 18.162], [8.35, 4.725, 23.832], [4.468, 4.725, 22.36], [4.433, 6.472, 18.122], [8.354, 8.224, 23.836], [8.302, 9.975, 21.878], [0.346, 4.617, 18.441], [5.582, 2.974, 22.075], [3.053, 6.474, 21.877], [5.911, 8.226, 23.886], [9.666, 6.468, 18.121], [0.33, 9.972, 22.074], [9.146, 3.712, 14.598], [4.47, 1.224, 22.358], [7.056, 9.974, 23.465], [5.582, 6.476, 22.072], [5.914, 6.663, 14.634], [4.176, 2.786, 18.242], [4.169, 1.169, 20.259], [5.618, 4.459, 17.408], [2.959, 0.113, 12.468], [3.588, 4.423, 16.089], [6.354, 10.106, 15.967], [10.409, 0.909, 16.2], [9.336, 5.834, 15.355], [10.028, 6.907, 12.607], [7.143, 3.14, 13.359], [0.423, 2.24, 14.109], [2.243, 8.194, 16.556], [5.992, 3.287, 15.252], [2.673, 2.68, 13.265], [2.799, 10.204, 16.444], [3.99, 9.921, 18.29], [4.002, 2.54, 15.07], [8.197, 10.374, 15.375], [1.146, 6.323, 14.43], [1.474, 2.909, 18.186], [4.762, 0.808, 16.266]]}, "structure_after_r2SCAN": {"cell_angstrom": [10.5, 10.5, 29.0], "elements": "Si O Si O Si O Si Si O O O Si O Si O O O Si O O O O Si O Si O O O O Si O O O O O O Si Si Si Si Si O O O O O Si O O O O O O O O O Si O O O Si Si O O O Si O Si O O Si Si O O Hf Hf O O Hf O Hf O O O O Hf Hf O Hf O Hf O O Hf O O O O O Hf O Hf O O O O Hf O O O O Hf O O Hf O O Hf Hf O O Hf O Hf Hf O Hf O O O Hf O O O Hf O O O O O O Hf Hf O In O O Th O O In O Th O Th Th O O O In O In O O O O", "tags": "0101000011111101111111011001100100101110100001111000001000010100110100101212211221211221122211122111212111112212111122111222121212212212221212221111111111111111111111", "positions_angstrom": [[3.743, 9.258, 7.208], [5.049, 3.54, 10.925], [0.996, 9.025, 6.366], [3.297, 1.77, 10.604], [5.669, 6.847, 7.374], [3.729, 0.395, 7.421], [1.188, 6.043, 6.047], [9.689, 3.949, 5.815], [0.349, 0.022, 12.449], [1.72, 8.196, 12.802], [7.894, 6.926, 13.665], [8.739, 1.294, 9.267], [4.337, 6.109, 10.739], [2.759, 5.735, 10.446], [6.398, 7.084, 8.799], [8.738, 9.045, 12.385], [5.056, 1.447, 12.779], [9.605, 9.508, 15.924], [0.049, 4.552, 9.921], [9.0, 0.095, 10.336], [6.038, 5.083, 12.63], [8.841, 2.632, 10.143], [3.985, 4.706, 6.168], [9.307, 9.706, 17.542], [3.544, 1.422, 12.19], [5.349, 4.508, 5.242], [6.988, 3.467, 7.076], [8.636, 4.378, 11.977], [2.453, 0.754, 15.101], [10.188, 5.199, 8.481], [9.614, 4.097, 7.443], [8.579, 1.158, 12.789], [8.946, 6.193, 8.766], [3.477, 3.138, 6.407], [2.003, 5.644, 11.872], [4.702, 2.614, 8.488], [5.548, 5.078, 11.102], [8.615, 7.455, 12.314], [3.934, 3.046, 9.857], [4.295, 1.884, 7.104], [9.755, 3.654, 11.077], [2.595, 9.152, 6.058], [4.532, 5.652, 7.418], [8.241, 4.316, 5.11], [0.747, 9.041, 7.977], [2.879, 4.29, 9.669], [1.136, 6.678, 12.751], [7.823, 7.226, 10.944], [1.87, 6.9, 9.725], [8.18, 1.117, 6.072], [0.695, 7.567, 5.7], [9.844, 1.242, 8.081], [0.072, 10.287, 5.878], [0.232, 5.026, 5.229], [1.366, 9.338, 10.433], [2.716, 5.594, 5.643], [6.854, 4.629, 5.925], [5.634, 1.477, 6.291], [7.288, 1.22, 8.483], [6.796, 5.038, 10.068], [9.772, 1.103, 6.43], [9.248, -0.015, 11.945], [5.046, 8.304, 6.871], [3.22, 8.6, 8.601], [0.273, 2.913, 12.078], [7.582, 6.369, 9.615], [6.85, 6.189, 6.434], [1.734, 8.431, 9.168], [0.929, 5.877, 7.658], [10.278, 2.436, 5.631], [1.634, 9.597, 11.995], [7.044, 1.832, 6.986], [10.128, 7.967, 15.912], [3.326, 2.299, 21.296], [5.613, 0.562, 18.053], [2.077, 5.791, 22.883], [6.181, 4.046, 23.307], [5.568, 7.867, 15.719], [2.879, 9.305, 19.308], [0.931, 4.042, 23.309], [2.078, 2.293, 22.883], [1.876, 0.582, 19.514], [8.576, 2.293, 21.297], [7.134, 0.506, 19.524], [0.652, 3.986, 15.732], [9.989, 7.541, 21.779], [7.328, 2.294, 22.883], [1.98, 7.45, 19.31], [3.067, 2.312, 19.204], [0.933, 7.542, 23.303], [4.74, 7.545, 21.778], [5.855, 9.295, 21.493], [4.46, 4.044, 19.594], [2.641, 5.61, 15.48], [7.118, 5.421, 15.876], [0.933, 0.544, 23.306], [8.575, 5.797, 21.296], [9.669, 0.516, 19.645], [7.204, 7.312, 18.907], [5.499, 7.673, 17.834], [3.374, 4.047, 23.255], [8.554, 5.789, 19.186], [0.603, 5.79, 21.493], [3.894, 6.243, 14.196], [7.325, 4.229, 18.85], [1.799, 5.62, 17.525], [8.223, 9.295, 19.174], [9.734, 7.613, 19.482], [0.606, 2.294, 21.492], [3.324, 9.293, 21.295], [1.457, 9.394, 17.713], [9.99, 4.042, 21.78], [1.941, 4.045, 19.4], [9.768, 4.088, 19.635], [0.411, 0.665, 18.012], [6.941, 2.011, 17.56], [8.625, 0.547, 23.254], [2.076, 9.292, 22.88], [0.764, 7.414, 17.645], [9.637, 2.343, 17.724], [4.497, 7.559, 19.643], [9.99, 0.544, 21.779], [6.182, 0.544, 23.308], [7.326, 5.794, 22.882], [8.232, 2.318, 19.13], [3.375, 7.544, 23.253], [3.204, 5.693, 19.181], [3.374, 0.546, 23.248], [6.76, 9.378, 17.598], [8.622, 4.045, 23.251], [4.74, 4.045, 21.78], [4.498, 5.936, 17.541], [8.625, 7.544, 23.255], [8.574, 9.295, 21.297], [0.55, 3.913, 17.87], [5.854, 2.294, 21.494], [3.325, 5.794, 21.296], [6.183, 7.547, 23.306], [9.724, 5.713, 17.472], [0.601, 9.293, 21.493], [8.92, 3.366, 14.453], [4.742, 0.544, 21.777], [7.328, 9.294, 22.884], [5.854, 5.796, 21.492], [5.902, 6.302, 14.338], [4.334, 2.1, 17.663], [4.409, 0.505, 19.696], [5.735, 3.921, 17.06], [2.987, -0.119, 12.297], [3.653, 3.924, 15.843], [6.542, 9.608, 15.37], [10.576, 0.303, 15.78], [9.29, 5.427, 15.08], [10.096, 6.79, 12.252], [7.122, 2.895, 13.005], [0.5, 2.122, 14.168], [2.365, 7.575, 16.206], [6.018, 2.975, 14.917], [2.699, 2.416, 13.178], [2.997, 9.503, 15.901], [4.165, 9.299, 17.744], [4.089, 2.052, 14.9], [8.409, 9.756, 14.907], [1.031, 6.002, 14.211], [1.662, 2.232, 17.65], [5.029, 0.306, 15.842]]}, "run_times": ["melt and quench of 2 cells with the learned potential PET-MAD, 64 runs (166 atoms): 2,127 to 7,478 s each on 4 vCPUs (AMD EPYC, Intel Xeon).", "r²SCAN relaxation, 128 runs (166 atoms): 109 to 1,569 s each on 16 vCPUs (AMD EPYC, Intel Xeon).", "HSE06 single point, 4 runs (166 atoms): 486 to 1,029 s each on 16 vCPUs (AMD EPYC, Intel Xeon)."]}